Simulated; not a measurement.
{"formula": "Ba3V0.2Nb1.8O8", "space_group": "R-3m", "property": "random alloy", "of": {"alloy": "Ba3(V1-xNbx)2O8", "x": 0.9}, "method": {"name": "r²SCAN on a special quasirandom cell of 130 atoms, at 0 K and without the entropy of mixing; the gap is HSE06's without spin–orbit coupling, self-consistent on one k-point, plus what a dense mesh adds in the end members, and with degenerate band edges averaged", "program": "The DFT code, and icet 4.0 for the arrangement"}, "notes": ["In our tests two codes' mixing energies differed by up to 1.3 meV per atom, which here would be 0.09 eV in the interaction parameter.", "The cell holds only 2 V atoms, so it is a rough stand-in for a random alloy.", "The distances are means over each shared site's 4 nearest atoms.", "The formation energy is relative to bcc Ba, bcc Nb, bcc V and O₂ molecules.", "Our list of phases has no other structure of this formula, so none was compared.", "Coordinates of k are in the reciprocal axes of the conventional cell."], "structure": {"cell": {"a": 6.047, "c": 21.267}, "sites": [["Ba", "3a", 0, 0, 0], ["Ba", "6c", 0, 0, 0.2001], [{"V": 0.1, "Nb": 0.9}, "6c", 0, 0, 0.4058], ["O", "6c", 0, 0, 0.321], ["O", "18h", 0.1649, 0.8351, 0.5656]], "relaxed_in": "r²SCAN", "starting_structure": "one between the relaxed Ba3V2O8 and Ba3Nb2O8, both begun in the structure of Ba3V2O8, which is a measured one from the Crystallography Open Database"}, "values": {"band_gap_eV": 5.69, "band_gap_with_spin_orbit_eV": 5.68, "gap_type": null, "bowing_at_this_x_eV": null, "end_members_gaps_in_this_structure_eV": {"Ba3V2O8": 5.38, "Ba3Nb2O8": 6.14}, "mixing_energy_meV_per_atom": 0.3, "interaction_parameter_eV_per_shared_site": 0.02, "formation_energy_eV_per_atom": -3.159, "density_g_per_cm3": 5.31, "volume_Å3_per_atom": 17.27, "volume_above_vegards_law_percent": 0.0, "mean_nearest_neighbour_distances_Å": {"V–O": 1.72, "Nb–O": 1.85}}, "ground_state": {"method": "r²SCAN", "program": "dft", "energy_above_hull_meV_per_atom": 22}, "notes_on_the_results": {"notes": ["The valence top has only 33% of its weight at zone-boundary point k = (0, 0, 1.5) and the conduction bottom has only 15% of its weight at Γ. So the gap is neither direct nor indirect, and may be that of an impurity level within Ba3Nb2O8's gap.", "The bowing has no value, since a band edge is unlike the end members'. Taken as they stand, the gaps would give 4.85 eV.", "That figure is of the gap from zone-boundary point k = (0, 0, 1.5) to Γ, which is 5.65 eV in Ba3V2O8 and 6.18 in Ba3Nb2O8.", "By a learned potential, Ba3Nb2O8 would distort in this structure and gain 2 meV per atom. Its energy and volume leave that out, while the alloy's cell was free to distort, so the mixing energy may be too low, and the departure from Vegard's law may be the distortion's.", "Among measured and predicted phases the hull is of Ba5Nb4O15 (P-3m1), Ba4Nb2O9 (P6_3/m) and Ba3V2O8 (R-3m), and lies 22 meV per atom below the end members in this structure, from which the mixing energy is taken.", "The structure is the supercell's average, in Ba3V2O8's symmetry, and the atoms lie up to 0.37 Å from its sites. A learned potential took the relaxation's first steps, and DFT finished it."], "on_the_method": {"known_error": "In our tests on 35 oxides of early transition metals to which it gave over 4 eV, HSE06's gap was always wider than the measured one, mostly an edge of absorption, by 1.0 eV on average."}}, "run_times": {"this_property": ["r²SCAN single point, 7 runs (13 atoms): from 4 s (196 k-points) to 12 s (80 k-points) on 4 vCPUs, summing to 69 s.", "r²SCAN relaxation, 3 runs (13 atoms): from 11 s to 17 s (both of those: 50 k-points, 6 steps) on 4 vCPUs, summing to 40 s.", "r²SCAN relaxation (130 atoms, 2×2×2 k-mesh, 7 steps): 3.7 min on 16 vCPUs (AMD EPYC).", "r²SCAN single point with band energies, 7 runs (13 atoms): from 5 s (10 k-points, bands at 5 k-points) to 27 s (4×4×4 k-mesh, bands at 49 k-points) on 4 vCPUs, summing to 95 s.", "r²SCAN single point with band energies (130 atoms, 1 k-point, bands at 11 k-points): 83 s on 16 vCPUs (AMD EPYC).", "The learned potential PET-MAD, first guess at the structure, which DFT may not use (13 atoms): 16 s on 4 vCPUs (AMD EPYC).", "The learned potential PET-MAD, relaxations of the shaken end members, with the choice of their supercell (130 atoms): 2.7 min on 4 vCPUs (Intel Xeon).", "HSE06 single point with band energies, 4 runs (13 atoms, bands at 5 k-points): from 15 s (25 k-points) to 32 s (10 k-points) on 16 vCPUs (AMD EPYC), summing to 99 s.", "icet and the learned potential PET-MAD, search for a special quasirandom structure, and its relaxation to start DFT from (130 atoms): 2.9 min on 4 vCPUs (Intel Xeon).", "r²SCAN+SOC single point with band energies, 2 runs (13 atoms, 10 k-points, bands at 5 k-points): 14 to 15 s each on 4 vCPUs (AMD EPYC).", "HSE06 single point with unfolded bands (130 atoms, 1 k-point, bands at 5 k-points): 49 min on 32 vCPUs (AMD EPYC).", "Together these used 29 vCPU-hours.", "Its runs, timed or not, include those on its pure end members."]}}